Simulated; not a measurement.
{"formula": "TlPdTe", "space_group": "C2/m", "property": "band gap", "method": {"name": "HSE06, without phonons or spin–orbit coupling, but for the values that name the coupling", "program": "dft", "known_error": "In our tests HSE06 closed several narrow gaps, of up to 0.3 eV, and an optical one of 0.75 eV. A zero can also be false where the real crystal has a lower symmetry."}, "notes": ["The calculation keeps the crystal's symmetry, so it could miss a gap that needs orbitals or charges to order, or atoms to pair."], "structure": {"cell": {"a": 12.565, "b": 4.007, "c": 6.404, "beta": 95.55}, "sites": [["Tl", "4i", 0.1453, 0, 0.3789], ["Pd", "2a", 0, 0, 0], ["Pd", "2d", 0, 0.5, 0.5], ["Te", "4i", 0.3859, 0, 0.1353]], "relaxed_in": "r²SCAN+rVV10", "starting_structure": "a calculated one from the Alexandria database"}, "values": {"band_gap_eV": 0.0, "band_gap_with_spin_orbit_eV": 0.0}, "ground_state": {"method": "r²SCAN+rVV10", "program": "dft", "energy_above_hull_meV_per_atom": 30, "band_gap_eV": 0.0, "band_gap_with_spin_orbit_eV": 0.0, "magnetic_order": "none"}, "notes_on_the_results": {"notes": ["When HSE06 is made self-consistent with spin–orbit coupling, there is still no gap.", "The remaining notes are on the crystal's structure and ground state.", "The crystal lies 30 meV per atom above another structure of this formula, one from Alexandria in space group C2/m too, with much the same sites but 4% smaller in volume."]}, "run_times": {"this_property": ["HSE06 single point with band energies (6 atoms, 135 k-points, bands at 12 k-points): 37 s on 16 vCPUs (Intel Xeon).", "HSE06 single point (6 atoms, 135 k-points): 30 s on 16 vCPUs (Intel Xeon).", "r²SCAN+SOC single point with band energies (6 atoms, 160 k-points, with a search for the band edges over many further k-points): 26 s on 16 vCPUs (Intel Xeon).", "HSE06+SOC single point with band energies (6 atoms, 135 k-points, bands at 4 k-points): 7.4 min on 16 vCPUs (Intel Xeon).", "r²SCAN single point, 2 runs (6 atoms): 7 s (72 k-points) and 27 s (576 k-points) on 4 vCPUs (Intel Xeon).", "r²SCAN single point with band energies, 2 runs (6 atoms, 288 k-points): 12 s (bands at 348 k-points) and 21 s (bands at 1,334 k-points) on 16 vCPUs (Intel Xeon).", "r²SCAN single point with band energies, 2 runs (6 atoms, 288 k-points): 14 s (bands at 35 k-points) and 21 s (bands at 25 k-points) on 4 vCPUs (Intel Xeon).", "Together these used 2.6 vCPU-hours."]}}